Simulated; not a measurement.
{"formula": "La3Ni4Sn2", "space_group": "C2/m", "property": "orbital make-up of the electronic states", "method": {"name": "r²SCAN, with Löwdin's projections of the states", "program": "our DFT code", "known_error": "In our tests on 61 crystals, our DFT code and VASP agreed within 0.05 eV on a centre and 1 point on a share nine times in ten, but another choice of orbitals often changes a share by 10 to 60% of itself, and typically moves a centre by 0.1 eV, or by 0.3 for an early metal's d and 0.7 for a metal's p."}, "notes": ["Our DFT code projects the states on free atoms' orbitals, made orthogonal by Löwdin's method, and our own script averages over energy, so counts and shares are approximate.", "A shell's centre is the mean energy of the middle 80% of its filled states, over all its element's atoms, and its marks are the means around their 10% and 90% points. Its count includes its share of the bonds, so a formally empty shell has one too.", "Energies are from the Fermi level, and states are counted down to −12 eV, or −17 for La 5d, Sn 5s and Sn 5p. A shell may have gaps between its marks, so its centre is a mean and needn't be a level. Weight in a distant band can pull a mark far out, and the centre too.", "Densities of states are of both spins, and are converged to about 5%, except beside narrow peaks and in dips. Those at the Fermi level are averaged over about 0.1 eV, so beside a steep edge they take in its tail.", "The rest of the states lies in shells that aren't named, such as most elements' outer s, or in no orbital, as between the atoms. Most metals' empty p shells aren't projected on, so their neighbours' counts and shares take in part of that weight.", "The d shell of La is wide enough to take in part of the neighbours' states, so its weight in the filled states and at the Fermi level can be too high.", "The f shell of La is empty in the free atom, so its count is mixed in from other states, and its weight in the filled states and at the Fermi level depends much on the projection.", "These states are calculated without spin–orbit coupling, which would split Sn 5p."], "structure": {"cell": {"a": 10.378, "b": 4.415, "c": 8.496, "beta": 96.4}, "sites": [["La", "2a", 0, 0, 0], ["La", "4i", 0.3696, 0, 0.6202], ["Ni", "4i", 0.0753, 0, 0.6242], ["Ni", "4i", 0.2486, 0, 0.9185], ["Sn", "4i", 0.3307, 0, 0.2158]], "relaxed_in": "r²SCAN", "starting_structure": "a calculated one from the Alexandria database"}, "values": {"filled_shells": {"La 5d": {"electrons_per_atom": 2.2, "centre_eV": -2.21, "lower_mark_eV": -5.6, "upper_mark_eV": -0.4}, "La 4f": {"electrons_per_atom": 0.2, "centre_eV": -1.56, "lower_mark_eV": -3.3, "upper_mark_eV": -0.3}, "Ni 3d": {"electrons_per_atom": 8.9, "centre_eV": -1.74, "lower_mark_eV": -2.8, "upper_mark_eV": -0.8}, "Sn 5s": {"electrons_per_atom": 1.3, "centre_eV": -7.97, "lower_mark_eV": -8.7, "upper_mark_eV": -5.0}, "Sn 5p": {"electrons_per_atom": 3.0, "centre_eV": -2.75, "lower_mark_eV": -4.7, "upper_mark_eV": -0.5}}, "states_at_the_fermi_level_per_eV_per_atom": 0.58, "mean_states_per_eV_per_atom_in_ranges_from_the_fermi_level": {"−1.5 to 0 eV": 1.24, "−0.3 to 0 eV": 0.71, "0 to 0.3 eV": 0.64, "0 to 1.5 eV": 0.79}, "shares_at_the_fermi_level_percent": {"Ni 3d": 38, "La 5d": 33, "Sn 5p": 15, "La 4f": 4, "Sn 5s": 1, "the rest": 9}, "states_at_the_fermi_level_per_eV_per_atom_of_its_element": {"La 5d": 0.58, "La 4f": 0.063, "Ni 3d": 0.5, "Sn 5s": 0.022, "Sn 5p": 0.4}}, "ground_state": {"method": "r²SCAN", "program": "our DFT code", "energy_above_hull_meV_per_atom": 60, "magnetic_order": "none"}, "notes_on_the_results": {"notes": ["Within 1.5 eV of the Fermi level the density of states, per eV and atom and averaged over about 0.1 eV, is highest (2.45) at the lower end of that range. Within 1.5 eV of the Fermi level it is lowest (0.56) at +0.05 eV."]}, "run_times": {"this_property": ["Our DFT code, r²SCAN single point with density of states (9 atoms, 405 k-points, 2,048-point k-mesh for the density of states): 44 s on 16 vCPUs (AMD EPYC)."]}}